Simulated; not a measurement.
{"formula": "GeSb2Te4", "space_group": "Pbam", "property": "Bader charges", "method": {"name": "r²SCAN+rVV10, with Bader's analysis of the density", "program": "our DFT code", "known_error": "In our tests on over 100 crystals, our DFT code's and VASP's mean charges of an element differed by 0.01 e in the median, and by about 0.3 e at most, in perchlorates, where our DFT code's match a calculation with all the electrons."}, "notes": ["Sites are numbered by element in the order of the structure's list, and are given only where an element's atoms differ by 0.05 e or more.", "A Bader charge is not an oxidation state: in a salt it's usually smaller, and in an alloy it also counts how the atoms share the space.", "Our own script averages the atoms' charges, and gives any maximum of the density on a bond between two like atoms of a non-metal or metalloid to those atoms.", "The values leave out spin–orbit coupling.", "The remaining notes are on the crystal's structure and ground state.", "The ground state's two gaps alone don't show whether spin–orbit coupling has inverted the bands.", "Without spin–orbit coupling, a narrow gap in r²SCAN+rVV10 of a compound of Sb, Te, Hg or Tl can be too wide as well as too narrow."], "caution": "The crystal's structure or ground state is in some doubt; see the notes after the results.", "values": {"mean_charges_e": {"Ge": 0.47, "Sb": 0.49, "Te": -0.36}, "charges_of_unlike_sites_e": {"Te1": -0.34, "Te2": -0.39}, "mean_basin_volumes_Å3": {"Ge": 18.6, "Sb": 30.7, "Te": 38.4}}, "structure": {"cell": {"a": 8.022, "b": 14.026, "c": 4.152}, "sites": [["Ge", "2a", 0, 0, 0], ["Sb", "4h", 0.1686, 0.3593, 0.5], ["Te", "4g", 0.1021, 0.8003, 0], ["Te", "4h", 0.2444, 0.0512, 0.5]], "relaxed_in": "r²SCAN+rVV10", "starting_structure": "a calculated one from the Alexandria database"}, "ground_state": {"method": "r²SCAN+rVV10", "program": "our DFT code", "energy_above_hull_meV_per_atom": 83, "magnetic_order": "none"}, "notes_on_the_results": {"notes": ["The remaining notes are on the crystal's structure and ground state.", "Another structure of this formula, one from Alexandria in space group R-3m, whose strongest bonds, judged by their lengths, form layers, lies 75 meV per atom below the crystal."]}, "run_times": {"this_property": ["Our DFT code, r²SCAN+rVV10 single point with Bader charges (14 atoms, 84 k-points): 42 s on 4 vCPUs (AMD EPYC)."]}}